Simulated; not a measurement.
{"formula": "Mg4Te3S", "space_group": "Pmn2_1", "property": "surface energy and band edges", "of": {"face": "(1 0 0)", "terminations": ["Mg2TeS, with Mg at 2.04 Å beneath it as cut", "Mg, with 2 Te at 0.17 Å beneath it as cut"]}, "method": {"name": "r²SCAN+rVV10 on a slab, with HSE06 for the band edges that are marked so", "program": "dft", "known_error": "In our tests on ten faces, ionisation energies were on average 0.4 eV off in HSE06 and 0.8 in r²SCAN, and up to 1.1 and 1.7 too low (MgO), and seven faces' affinities 0.3 and 0.4 eV off on average, and up to 0.9 and 1.2; the surface energy is untested."}, "notes": ["The cut breaks 5.5 Mg–Te (2.77 to 2.80 Å) and 1.8 Mg–S (2.47 Å) bonds per nm², for the two new faces together.", "The slab's two sides differ, so its energy and stress are their means, and any pair of numbers is in the order of the terminations.", "The slab is bare and stoichiometric. A learned potential (PET-OMat) chose its cut and starting positions, from which r²SCAN+rVV10 relaxed it, with its middle held. A reconstruction may have been missed.", "The remaining notes are on the crystal's structure and ground state.", "The gap in r²SCAN+rVV10 is typically 20 to 30% too narrow, by our tests.", "With spin–orbit coupling a gap in r²SCAN+rVV10 is usually too narrow, so it needn't be nearer the real one than the gap without."], "caution": "The crystal's structure or ground state is in some doubt; see the notes after the results.", "values": {"mean_surface_energy_J_per_m2": 0.49, "ionisation_energy_eV": [6.01, 6.28], "electron_affinity_eV": [2.94, 3.22], "ionisation_energy_hse06_eV": [6.26, 6.53], "electron_affinity_hse06_eV": [2.92, 3.19], "mean_tensile_surface_stress_averaged_over_directions_N_per_m": 0.2, "outer_atoms_move_out_from_slab_middle_A": [{"Mg": -0.43, "Te": 0.21, "S": -0.05}, {"Mg": -0.6}]}, "structure": {"cell": {"a": 8.837, "b": 7.648, "c": 7.172}, "sites": [["Mg", "2a", 0, 0.1335, 0], ["Mg", "2a", 0, 0.8259, 0.4546], ["Mg", "4b", 0.2308, 0.6783, 0.0009], ["Te", "2a", 0, 0.1581, 0.6114], ["Te", "4b", 0.2481, 0.3301, 0.1127], ["S", "2a", 0, 0.8285, 0.1112]], "relaxed_in": "r²SCAN+rVV10", "starting_structure": "a calculated one from the Alexandria database", "slab": {"atoms": 48, "thickness_A": 26.5, "surface_cell": {"a": 7.17, "b": 7.65, "gamma": 90.0}}}, "ground_state": {"method": "r²SCAN+rVV10", "program": "dft", "energy_above_hull_meV_per_atom": 28, "magnetic_order": "none"}, "notes_on_the_results": {"notes": ["The values leave out spin–orbit coupling, which takes the crystal's gap from 3.07 to 2.89 eV, and can move both band edges.", "The remaining notes are on the crystal's structure and ground state.", "Learned potentials relaxed some other structures of this formula and put them higher, and DFT didn't calculate them, so one may still be lower."]}, "run_times": {"this_property": ["The learned potential PET-OMat, first guess at the structure, which DFT may not use (16 atoms): 13 s on 4 vCPUs (AMD EPYC).", "The learned potential PET-OMat, screening and relaxations of candidate slabs, 3 runs (at most 128 atoms): from 66 s (1 face) to 7.3 min (13 faces) on 16 vCPUs (AMD EPYC), summing to 9.8 min.", "r²SCAN+rVV10 relaxation in a fixed cell, 10 runs (cell with vacuum): from 33 s (32 atoms, 6 k-points, 4 steps) to 60 s (48 atoms, 6 k-points, 5 steps) on 16 vCPUs (AMD EPYC), summing to 7.3 min.", "r²SCAN+rVV10 single point, 13 runs (cell with vacuum): from 17 s (32 atoms, 4 k-points) to 43 s (48 atoms, 9 k-points) on 16 vCPUs (AMD EPYC), summing to 6.0 min.", "r²SCAN+rVV10 single point, 6 runs: from 19 s (16 atoms, 3×3×3 k-mesh) to 46 s (32 atoms, 4 k-points, cell with vacuum) on 4 vCPUs (AMD EPYC), summing to 3.0 min.", "r²SCAN+rVV10 single point with band energies, 5 runs (48 atoms, cell with vacuum): from 65 s to 99 s (both of those: 6 k-points, bands at 14 k-points) on 16 vCPUs (AMD EPYC), summing to 6.7 min.", "r²SCAN+rVV10 single point with band energies (16 atoms, 3×3×3 k-mesh, bands at 1 k-point): 20 s on 4 vCPUs (AMD EPYC).", "HSE06 single point with band energies (16 atoms, 3×3×3 k-mesh, bands at 3 k-points): 40 s on 16 vCPUs (AMD EPYC).", "HSE06 single point, 5 runs (32 atoms, 4 k-points, cell with vacuum): 13 to 22 min each on 16 vCPUs (AMD EPYC), summing to 85 min.", "Together these used 31 vCPU-hours.", "These runs were for 5 cuts of its faces together."]}}